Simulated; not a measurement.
{"formula": "Zr2Sb2S7", "space_group": "Imm2", "property": "Mössbauer parameters", "of": {"nucleus": "121Sb"}, "method": {"name": "r²SCAN+rVV10", "program": "dft", "known_error": "In our tests its isomer shifts missed 16 measured ones by 0.5 mm/s on average, and its quadrupole couplings missed 83 measured ones of various elements, three of them Sb's, by 10% in the median."}, "notes": ["The parameters are for atoms at rest. Velocities are for the γ ray of 37.13 keV. The coupling is eQVzz, for the ground level's tabulated quadrupole moment Q of −543 mb (Stone, IAEA, INDC(NDS)-0833, 2021).", "The isomer shift is against InSb, from the density at the nucleus by a straight line that is fitted to the measured shifts of 16 sites. In our tests that line put InSb itself at +0.47 mm/s, and not at zero. How well it ranks similar crystals hasn't been tested.", "Spin–orbit coupling is left out, which can move the gradients at and beside Sb. In our tests it moved some heavy elements' by next to nothing, and Bi's in Bi₂Se₃ by over half.", "The remaining notes are on the crystal's structure and ground state.", "Without spin–orbit coupling, a narrow gap in r²SCAN+rVV10 of a compound of Sb, Te, Hg or Tl can be too wide as well as too narrow."], "caution": "The crystal's structure or ground state is in some doubt; see the notes after the results.", "values": {"sites": {"Sb": {"isomer_shift_mm_per_s": -4.54, "quadrupole_coupling_mm_per_s": 9.53, "Vzz_1e21_V_per_m2": -21.7, "asymmetry": 0.48, "Vzz_axis": "at 50° to its shortest bond (to S)"}}}, "structure": {"cell": {"a": 3.691, "b": 13.596, "c": 11.234}, "sites": [["Zr", "2a", 0, 0, 0], ["Zr", "2b", 0, 0.5, 0.2041], ["Sb", "4d", 0, 0.216, 0.4916], ["S", "2a", 0, 0, 0.5397], ["S", "4d", 0, 0.1119, 0.8238], ["S", "4d", 0, 0.3076, 0.1375], ["S", "4d", 0, 0.3884, 0.586]], "relaxed_in": "r²SCAN+rVV10", "starting_structure": "a calculated one from the Alexandria database"}, "ground_state": {"method": "r²SCAN+rVV10", "program": "dft", "energy_above_hull_meV_per_atom": 88, "magnetic_order": "none"}, "notes_on_the_results": {"notes": ["By Löwdin's projections, Sb's valence shell holds 1.83 s and 2.43 p electrons, of which the p orbital along the axis of Vzz holds 0.95 electrons, and the two across it 0.74 each on average. These counts move charge from anions to cations, so they compare only between sites with like neighbours, and to about 0.03 electron. In our tests such counts followed large changes of a gradient, but not always those of about 10%. In a few test crystals an s electron was worth about −19 mm/s of shift, and a p electron +1.", "The remaining notes are on the crystal's structure and ground state.", "The crystal's relaxation moved far from the starting structure."]}, "run_times": {"this_property": ["r²SCAN+rVV10 single point with electric field gradients (11 atoms, 160 k-points): 29 s on 4 vCPUs (AMD EPYC).", "r²SCAN+rVV10 single point (11 atoms, 160 k-points): 38 s on 4 vCPUs (AMD EPYC).", "Together these used 4.5 vCPU-minutes."]}}